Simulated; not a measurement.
{"formula": "NbV2", "space_group": "P6_3/mmc", "property": "electric field gradients and quadrupole couplings", "method": {"name": "r²SCAN", "program": "dft", "known_error": "In our tests on 74 crystals, 83 quadrupole couplings of various elements lay typically 10% from the measured ones, and within 25% four times in five, though small ones can be far off."}, "notes": ["The gradients are for atoms at rest. Vzz is the tensor's principal value of largest size. A coupling is the size of eQVzz/h, for the isotope's tabulated quadrupole moment Q (Stone, IAEA, INDC(NDS)-0833, 2021). A site's number counts its element's sites in the structure's order."], "caution": "Some of these results are doubtful; see the notes after them.", "structure": {"cell": {"a": 5.092, "c": 8.056}, "sites": [["Nb", "4f", "1/3", "2/3", 0.0615], ["V", "2a", 0, 0, 0], ["V", "6h", 0.8308, 0.6616, 0.25]], "relaxed_in": "r²SCAN", "starting_structure": "a calculated one from the Open Quantum Materials Database"}, "values": {"sites": {"Nb": {"Vzz_1e21_V_per_m2": 3.08, "asymmetry": 0.0, "Vzz_axis": "along c (towards a neighbouring Nb)", "isotope": "93Nb", "quadrupole_coupling_size_MHz": 23.8, "highest_NQR_line_MHz": 3.97}, "V1": {"Vzz_1e21_V_per_m2": 4.84, "asymmetry": 0.0, "isotope": "51V", "quadrupole_coupling_size_MHz": 6.09, "highest_NQR_line_MHz": 1.31}, "V2": {"Vzz_1e21_V_per_m2": -2.28, "asymmetry": 0.35, "isotope": "51V", "quadrupole_coupling_size_MHz": 2.87, "highest_NQR_line_MHz": 0.607}}}, "ground_state": {"method": "r²SCAN", "program": "dft", "energy_above_hull_meV_per_atom": 0, "magnetic_order": "none"}, "notes_on_the_results": {"notes": ["By Löwdin's projections, Nb's d orbitals hold 4.36 electrons, and dxy + dx²−y² − (dxz + dyz)/2 − dz² is +0.02, with z along the axis of Vzz. These counts move charge from anions to cations, so they compare only between sites with like neighbours, and to about 0.03 electron. A positive imbalance makes Vzz more positive, but uneven p orbitals, which aren't counted, often outweigh it.", "At V1 and V2, a coarser mesh of k-points may change the gradient by up to a quarter, or by 0.04 × 10²¹ V/m² where it is small."]}, "run_times": {"this_property": ["r²SCAN single point with electric field gradients (12 atoms, 1,352 k-points): 8 s on 16 vCPUs (AMD EPYC).", "r²SCAN single point with electric field gradients (12 atoms, 600 k-points): 15 s on 4 vCPUs (AMD EPYC).", "r²SCAN single point (12 atoms, 600 k-points): 21 s on 4 vCPUs (AMD EPYC).", "Together these used 4.5 vCPU-minutes."]}}